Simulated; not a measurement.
{"formula": "BaAg2GeSe2S2", "space_group": "C2", "property": "lattice thermal conductivity", "of": {"temperature_K": 300}, "method": {"name": "the phonons' Boltzmann equation with three-phonon, four-phonon and isotope scattering, and wave-like tunnelling between branches, on forces from r²SCAN+rVV10", "program": "The DFT code, phono3py 4.13 and FourPhonon 1.3, with our own scripts for the force constants", "known_error": "In our tests near 300 K, some in PBEsol, crystals that were too anharmonic for this method or had imaginary modes came out at 0.3 to 4 times the measured value."}, "notes": ["Se and S are ordered here on sites with like surroundings, over which a real sample may mix them at random. The conductivity is the ordered model's. Scattering by disorder is left out, so the disordered alloy's may be several times lower, above all where it mixes unlike masses.", "Wavevectors q are in the reciprocal axes of the conventional cell.", "The remaining notes are on the crystal's structure and ground state.", "r²SCAN+rVV10 puts Cu's and Ag's filled d levels too high, so such a compound's gap is typically 0.6 to 1.1 eV too narrow, and can close."], "caution": "Some of these results are doubtful; see the notes after them.", "structure": {"cell": {"a": 10.651, "b": 7.109, "c": 6.9, "beta": 130.51}, "sites": [["Ag", "4c", 0.1905, 0, 0.1749], ["Ba", "2a", 0, 0.4958, 0], ["Ge", "2b", 0, 0.0167, 0.5], ["Se", "4c", 0.1592, 0.8143, 0.4641], ["S", "4c", 0.16, 0.1948, 0.8474]], "relaxed_in": "r²SCAN+rVV10", "starting_structure": "a calculated one from the Open Quantum Materials Database"}, "values": {"conductivity_W_per_m_K": null}, "ground_state": {"method": "r²SCAN+rVV10", "program": "dft", "energy_above_hull_meV_per_atom": 4, "magnetic_order": "none"}, "notes_on_the_results": {"notes": ["The conductivity isn't settled, since at 300 K the calculated widths of its phonons are on average 8.8% of their frequencies, and we trust this perturbation theory only up to 8%. Without four-phonon scattering, whose calculated rates are unsure once they are so high, the mean width would be 3.6%. The fitted force constants give no imaginary phonon.", "The solution itself came to 0.61 W/(m K), as a mean over directions. That and the figures below may be far off, and count as no values. In our tests, crystals that were too anharmonic mostly came out at 0.4 to 0.9 times their measured conductivities, but CuI at 4 times. The force constants were fitted to the forces in 178 randomly displaced supercells, with Born charges found by perturbation theory with r²SCAN.", "By direction, the solution came to 0.61 W/(m K) along a, 0.46 along b and 0.85 along c, and its principal values are 0.46, 0.50 and 0.86. The lowest lies along b.", "The heat capacity is 1.58 MJ/(m³ K). In displacements as large as classical thermal motion's, the cubic forces are 21% of the harmonic ones. The strongest bonds set that figure, which says little of a loosely held atom. Over all the modes, most of which carry little heat, the phonons' widths are on average 8.8% of their frequencies, and would be 3.6% without four-phonon scattering. Four-phonon collisions make 26% of the scattering of those that carry the heat.", "Half of the heat is carried by phonons below 28 cm⁻¹, and nine tenths below 138, in a spectrum that reaches 395 and whose widest gap runs from 291 to 367. Half is carried by free paths of over 8.0 nm, in modes that hold 0.95% of the heat capacity. Half is carried by phonons that are faster than 1.5 km/s, and half by those that live longer than 5.1 ps. These medians follow whichever modes still carry the heat, so more scattering can raise them.", "By frequency, in steps of 20 cm⁻¹ from zero, the shares of the heat are 29, 33, 5, 10, 4, 3, 5, 3, 2 and 1%, with 4% above 200. By branch, counted from the lowest at each wavevector, the first 6 carry 23, 24, 16, 0, 1 and 2%, and the other 18 together 32%.", "These are the 8 modes with the largest shares of the heat on this mesh of 1,386 wavevectors, each with its number of equivalent wavevectors, its frequency, speed and lifetime, and their joint share: branch 3 at q = (3/77, 0, −1/11), ×2, 20 cm⁻¹, 4.1 km/s, 18 ps, 3.3%; branch 3 at q = (2/11, 0, −1/11), ×2, 21 cm⁻¹, 3.8 km/s, 15 ps, 2.7%; branch 1 at q = (1/7, 0, 0), ×2, 9 cm⁻¹, 1.7 km/s, 57 ps, 2.0%; branch 3 at q = (1/7, 0, 0), ×2, 18 cm⁻¹, 2.8 km/s, 18 ps, 1.8%; branch 1 at q = (3/77, 0, −1/11), ×2, 9 cm⁻¹, 1.8 km/s, 50 ps, 1.8%; branch 2 at q = (3/77, 1/9, −1/11), ×4, 12 cm⁻¹, 1.7 km/s, 28 ps, 1.7%; branch 3 at q = (2/11, 1/9, −1/11), ×4, 28 cm⁻¹, 3.6 km/s, 5.5 ps, 1.5%; branch 2 at q = (2/11, 1/9, −1/11), ×4, 14 cm⁻¹, 1.8 km/s, 20 ps, 1.3%. The modes nearest Γ also stand for the longer waves that the mesh misses, so their shares, and those of the lowest frequencies, depend on the mesh. The four-phonon rates are sampled at random, so the lifetime and share of a mode that is scattered mostly that way can be far off.", "It would be 38% higher without four-phonon scattering, 1% higher with one isotope of each element, and the same by relaxation times. Tunnelling between modes gives 25% of it, or 0.15 W/(m K), which is left out of the shares of the heat above. Our own correction for the longest sound waves, which phono3py's mesh samples poorly, gives 9% of the conductivity. In grains of 100 nm, whose walls scatter every phonon, it is 0.54 W/(m K), or 89% as much. That includes 0.15 W/(m K) of tunnelling, which was calculated again with the walls' scattering added to the modes' widths. Of the heat in those grains, tunnelling aside, half is carried below 33 cm⁻¹ and nine tenths below 151, and the lowest three branches carry 57%. With tunnelling, the conductivity within such a grain is 0.53 W/(m K) along a, 0.41 along b and 0.75 along c. Tunnelling isn't calculated again for the mean values without four-phonon scattering and with one isotope of each element, but is held at 0.15 W/(m K).", "By the fitted force constants, the lowest optical mode at Γ is 39 cm⁻¹, with 38% of its kinetic energy on Ag, 36% on Ba and 22% on Se; and the lowest mode of the waves that double the cell, at the zone-boundary point q = (1, 0, 0), is 31 cm⁻¹, with 99% of its kinetic energy on Ag. Under 40 cm⁻¹ the fit can be off by tens of cm⁻¹, and can hide a weak instability. A mode can be low because its atoms are heavy, so these shares needn't show which atom is held most loosely.", "At 300 K its phonons are strongly damped. Heat then also shifts their frequencies, which is left out, and can change the value by a third or more.", "A separate calculation of its harmonic spectrum, by frozen waves, found no imaginary mode at its own wavevectors."]}, "run_times": {"this_property": ["Drawing of randomly displaced supercells: 1 s on 4 vCPUs (AMD EPYC).", "r²SCAN+rVV10 single point, 140 runs: from 7 s (32 atoms, 9 k-points) to 18 s (40 atoms, 12 k-points) on 16 vCPUs, summing to 25 min.", "r²SCAN+rVV10 single point, 42 runs (24 atoms): from 14 s to 20 s (both of those: 12 k-points) on 4 vCPUs (AMD EPYC), summing to 13 min.", "r²SCAN DFPT permittivity and Born charges with their ground state (8 atoms, 192 k-points, further k-points of its own for the field's response): 59 s on 16 vCPUs (AMD EPYC).", "phono3py and FourPhonon, phonon Boltzmann transport with three-phonon scattering and randomly sampled four-phonon processes, after a fit of force constants to given forces (8 atoms, 1,386 three-phonon q-points): 5.6 min on 16 vCPUs (AMD EPYC).", "Together these used 9.3 vCPU-hours."]}}